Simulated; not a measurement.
{"formula": "HfZr2TiCu2", "space_group": "P4mm", "property": "optical response and colour of a metal", "method": {"name": "r²SCAN", "program": "dft", "known_error": "In our tests on 21 metals, its reflectance near 633 nm missed the measured one by 4 percentage points in the median, but by 19 to 28 in copper, TiN and AuAl₂, and in an earlier test by 38 in VN."}, "notes": ["The spectrum is that of independent particles, without local fields or spin–orbit coupling. The free electrons' damping isn't calculated, but taken as 0.1 eV. The transitions between bands are smeared by 0.1 eV, and their lifetimes, which would smooth peaks and dips, are left out.", "A reflectance is a flat surface's at normal incidence, and the colour is that of its mirror reflection in daylight. They and ε are means over polarisations. The film is free-standing and has that mean ε, and the sunlight is AM1.5G. The sphere is far smaller than the wavelength, and a value for a range is a mean over photon energy. The dip is the lowest clear local minimum from 390 to 750 nm, and its place is only rough.", "r²SCAN puts the filled d bands of Cu too high, so any transitions from them begin too low, in a true metal by some tenths of an eV.", "The lowest plasmon is taken as the first energy at which ε₁ rises through zero with an ε₂ under 2, or under 5 if that zero is sharp. The strongest peak of energy loss can lie far higher. Over 8 eV ε₁ often grazes zero, so the plasmon can be many eV wide, and another zero could have counted. Its energy hasn't been tested against measurement."], "values": {"unscreened_plasma_energy_of_free_electrons_eV": 3.33, "least_unscreened_plasma_energy_over_polarisations_eV": 2.68, "polarisation_of_plasmon_and_onset": "across c", "lowest_plasmon_eV": 15.0, "interband_onset_eV": null, "reflectance_percent": {"450 nm": 61, "550 nm": 59, "633 nm": 56, "650 nm": 58}, "permittivity_at_633_nm": {"ε1": 0.08, "ε2": 23}, "dip_in_reflectance": {"wavelength_nm": 620, "reflectance_percent": 56}, "interband_ε2": {"0.5 eV": 64, "0.75 eV": 52, "1 eV": 42, "1.25 eV": 32, "1.5 eV": 29, "2 eV": 23, "3 eV": 12, "5 eV": 10}, "colour_CIELAB": {"L*": 81, "a*": -2, "b*": -2, "C*": 3}, "sunlight_absorbed_by_an_opaque_piece_percent": 39, "daylight_through_a_10_nm_film_percent": 18, "width_of_hyperbolic_range_eV": 0.0, "absorption_of_a_small_sphere_in_water_um2_per_um3": {"400 to 700 nm": 14, "700 to 1350 nm": 4.5}, "mean_interband_ε2_from_800_to_2500_nm": 43}, "structure": {"cell": {"a": 3.134, "c": 11.024}, "sites": [["Hf", "1a", 0, 0, 0], ["Zr", "1a", 0, 0, 0.3203], ["Zr", "1b", 0.5, 0.5, 0.5231], ["Ti", "1b", 0.5, 0.5, 0.8257], ["Cu", "1a", 0, 0, 0.6952], ["Cu", "1b", 0.5, 0.5, 0.154]], "relaxed_in": "r²SCAN", "starting_structure": "a calculated one, made by putting other elements into a structure from the Materials Project or the Crystallography Open Database and relaxing it with the learned potential PET-OMat"}, "ground_state": {"method": "r²SCAN", "program": "dft", "energy_above_hull_meV_per_atom": 13, "magnetic_order": "none"}, "notes_on_the_results": {"notes": ["The free electrons' plasma energy is 3.33 eV (3.6 across c and 2.7 along c). The plasmon is given for light polarised across c, where the crystal conducts best. That polarisation's ε₁ first rises through zero at 1.36 eV, but with an ε₂ of 26 that is too damped to count as a plasmon. The lowest zero that is sharp, or has little loss, is the plasmon at 15.00 eV.", "For light polarised across c, the ε₂ of the transitions between bands is already over 1 at 0.3 eV, the lowest energy that is looked at, so no onset is given. A clear window, in which it stays under 1 just above the plasmon, is looked for only where the plasmon lies under 5 eV.", "At 633 nm, by axis, ε is 3.7 + 23i across c and −7.1 + 22i along c. Depending on the polarisation, it reflects 53% across c and 62% along c, a contrast of 9 points.", "The absorption of a small sphere of it in water has no strong, clear peak between 0.5 and 5 eV, but rises to 51 μm² per μm³ by 5 eV. The sphere's plasmon needs ε₁ near −3.5 and a small ε₂.", "From 1.38 eV to 2.38 eV, ε₁ is negative for one polarisation and positive for another, and that is the widest of several such stretches. But to count as hyperbolic it has to be larger in size than ε₂ in both, and no such range is 0.05 eV wide. Within that stretch it comes nearest at 2.08 eV, where ε is 5.2 + 23i across c and −6.7 + 25i along c."]}, "run_times": {"this_property": ["r²SCAN single point with independent-particle optics (6 atoms, 588 k-points, 147-point k-mesh for the optics, 105 bands, k·p interpolation between the k-points): 46 s on 4 vCPUs (AMD EPYC)."]}}